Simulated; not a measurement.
{"fragment": "NH2NH", "formula": "H3N2", "covered_by": "dmbd*, 2 in the cell, or 1.2 a nm²", "abbreviations": {"dmbd": "2,3-dimethylbutadiene, C6H10"}, "face": "Ru(10-15)", "about": "Part of a network of reactions for the thermal atomic layer deposition of Ru on itself. The slab was cut from the crystal at rev-vdW-DF2's lattice (a = 2.711, c = 4.276 Å), and is 7.2 Å thick, with its lowest 50% of atoms held. It has narrow (0001) terraces, between steps of both close-packed sorts. In rev-vdW-DF2's tests of this slab with Cl, CO and an adatom, a finer k-mesh than the energies' moved an energy of adsorption by up to 0.01 eV (0.6%), a wider cell (where the site was the same) by 0.01 eV (0.6%), and more held layers by 0.13 eV (7.0%), where the percentages are of those energies' mean size.", "method": "Plane-wave PAW DFT in our DFT code. rev-vdW-DF2 made the structures and vibrations, from starts that learned potentials proposed, and r²SCAN+rVV10, optB88-vdW and RPBE are single points on those structures. optB88-vdW is close kin to rev-vdW-DF2, so their agreement shows little. RPBE has no dispersion, so it binds large fragments too weakly, to the slab and to each other. A star marks what is adsorbed. Energies are electronic, with no zero-point energy unless they say so. PET-MAD ran with D3 dispersion. The slab is Ru100, with its lowest 50 atoms held, in a cell of 1.69 nm² by 25 Å, with a dipole correction. Its k-mesh is 2×2 shifted for structures and 2×2 shifted for energies, which are extrapolated from a Gaussian smearing of 0.2 eV. Each energy had a search for lower electronic states. rev-vdW-DF2's also tested for a magnet, and the other methods have spin only where it found one. In a bond or a structure the slab's atoms are marked (s) and the layer's (l), and z is from the slab's highest atom under the layer alone. Atoms count as bonded within 1.22 times the sum of their covalent radii plus 0.1 Å, and hollows of different stacking aren't told apart. Wavenumbers are with the slab held still, so by the reduced mass the stretch of a bond to one of its atoms is too low, by up to about half where that atom is much the lighter. The layer is held still too, so the stretch of a heavy atom's bond to one of its light atoms can be several times too low. The layer's copies are spectators, and whatever the equation names is added to them. Every structure has that same count, which stay whole on the slab but are arranged anew, and its energy is taken against the layer alone, as its own search arranged it, which needn't be the lowest way. What is added can squeeze the spectators into the rest of a small cell, which can cost more than on a wide face at this coverage. Only a metal atom that is added, bare or in a complex, may bond to spectators, and not if one of its ligands is their like. Any other bond to one counts as another species, and so as another step. Whether such a layer would form, or last at a process's temperature, isn't tested here.", "the_layer_alone_in_rev-vdW-DF2": {"copies_by_their_bonds": {"C to 1 Ru (×3); C to 2 Ru": 1, "C to 1 Ru (×2); C to 2 Ru (×2)": 1}}, "known_errors": ["Against 9 binding energies of H, O and small molecules on Ru, Rh and Ir, derived from measurements, the mean absolute error was 0.33 eV (29% of the mean size) in rev-vdW-DF2, 0.49 (43%) in r²SCAN+rVV10, 0.33 (29%) in optB88-vdW and 0.29 (25%) in RPBE. In rev-vdW-DF2, all of them were too strong. RPBE's error is mostly that of NH₃ and two alkanes, which it binds too weakly or not at all. In rev-vdW-DF2, 7 differences between them of over 0.2 eV (0.61 on average) were 25% off, and 100% had the right sign. So rev-vdW-DF2 missed our pass mark (0.2 eV and 25%, with differences under 50% off and 85% right in sign). Trends between faces are barely tested. No measured case had a halogen, a precursor or a large ligand, or was on Mo or a compound.", "That check is of clean faces. Among spectators only two values were checked, water's binding among O on Ru and CO's barrier to burning among O on Rh (with 0.44 of a layer, against the measured 0.5), and the mean absolute error was 0.18 eV (20% of the mean size) in rev-vdW-DF2, 0.33 (37%) in r²SCAN+rVV10, 0.18 (21%) in optB88-vdW and 0.27 (30%) in RPBE. These are too few for a pass.", "A lower arrangement may exist. A fragment that is no step's reactant has seldom had such a start.", "Of 161 random states and tops on covered faces, a search twice as long from another seed found one lower by over 0.1 eV for 29 (18%), by 1.12 eV at most, and only a higher one for 25. It found one for 1 of the 2 that had none.", "In 14 random cases with no spin in the narrower cells, VASP's r²SCAN+rVV10 gave the saddles' heights over their two ends within 0.008 eV of this program's on average (1.0% of their mean size), and 0.04 eV at worst."], "search": "The learned potential PET-MAD relaxed 66 starts, and then 32 changes to the lowest. Another learned potential relaxed the lowest again. DFT relaxed 4 of the proposed structures.", "reaction": "2 NH3(g) → NH2NH* + 1.5 H2(g)", "its_energy_eV": {"covered": {"rev-vdW-DF2": 0.15, "r²SCAN+rVV10": 0.16, "optB88-vdW": 0.17, "RPBE": 1.18, "range": "1.03 eV, 248% of their mean size (0.02 eV without RPBE)", "signs": "agree"}, "clean": {"rev-vdW-DF2": -0.06, "r²SCAN+rVV10": -0.06, "optB88-vdW": -0.03, "RPBE": 0.94}}, "rise_from_the_clean_face_eV": {"rev-vdW-DF2": 0.21, "r²SCAN+rVV10": 0.21, "optB88-vdW": 0.2, "RPBE": 0.23, "range": "0.03 eV, 14% of their mean size (0.01 eV without RPBE)", "signs": "agree"}, "in_rev-vdW-DF2": {"bonded": "N to 2 Ru; N to 1 Ru", "bonded_on_the_clean_face": "N to 2 Ru; N to 1 Ru", "bonds_to_the_slab_Å": {"N1–Ru(s)": [2.13, 2.13], "N3–Ru(s)": [2.18]}, "own_bonds_Å": {"N1–H2": 1.03, "N1–N3": 1.45, "N3–H4": 1.03, "N3–H5": 1.03}, "bader_charge_e": -0.3, "bader_charges_e": {"N1": -0.71, "H2": 0.36, "N3": -0.69, "H4": 0.37, "H5": 0.37}, "work_function_eV": {"the_layer_alone": 4.11, "with_it": 3.7}, "wavenumbers_cm-1": "170 214 329 377 471 593 671 880 1029 1185 1287 1555 3268 3317 3356", "to_the_nearest_spectators_Å": ["H4–H(l) 2.52", "N3–C(l) 3.50"], "structure_Å": "N1 0.00 0.00 1.22; H2 0.29 0.72 1.89; N3 0.08 -1.33 1.79; H4 1.03 -1.56 2.10; H5 -0.58 -1.44 2.57; Ru(s) 0.75 -0.04 -0.77; Ru(s) -1.71 0.14 -0.06; Ru(s) -0.49 -2.29 -0.08; H(l) 3.41 -0.83 1.75; C(l) 1.19 -4.64 2.12"}, "notes": ["Some of the clean face's values are from a cell of another width."], "run_times": ["a search for a fragment's layers with the learned potential PET-MAD (180 atoms): 2,942 s on 16 vCPUs (AMD EPYC).", "anneals by molecular dynamics, and relaxations with a learned potential, and not DFT (132 atoms): 115 s on one shared H100.", "relaxations with a learned potential, and not DFT, 2 runs (132 to 137 atoms): 1 to 2 s each on one shared H100.", "rev-vdW-DF2 relaxation of a slab in our DFT code, 8 runs (132 to 137 atoms): 190 to 670 s each on 16 vCPUs (AMD EPYC, Intel Xeon).", "rev-vdW-DF2 single point on a slab in our DFT code, with a search for lower electronic states, 4 runs (132 to 137 atoms): 56 to 2,127 s each on 16 vCPUs (AMD EPYC, Intel Xeon).", "a search for a fragment's poses with the learned potential PET-MAD (105 atoms): 192 s on 16 vCPUs (Intel Xeon).", "a search for a fragment's poses among spectators with the learned potential PET-MAD (137 atoms): 515 s on 16 vCPUs (AMD EPYC).", "r²SCAN+rVV10 single point on a slab in our DFT code, with a search for lower electronic states, 2 runs (132 to 137 atoms): 345 to 427 s each on 16 vCPUs (AMD EPYC, Intel Xeon).", "optB88-vdW single point on a slab in our DFT code, with a search for lower electronic states, 2 runs (132 to 137 atoms): 94 to 97 s each on 16 vCPUs (AMD EPYC, Intel Xeon).", "RPBE single point on a slab in our DFT code, with a search for lower electronic states, 2 runs (132 to 137 atoms): 42 to 143 s each on 16 vCPUs (AMD EPYC, Intel Xeon).", "rev-vdW-DF2 force constants of an adsorbate by finite differences in our DFT code (137 atoms): 1,091 s on 16 vCPUs (AMD EPYC)."]}